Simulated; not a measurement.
{"formula": "CrV2O6", "space_group": "P-1", "property": "band gap and magnetic moments under pressure", "method": {"name": "r²SCAN+U (U = 1 eV on Cr and 1 eV on V), from cells of slightly less and more volume with the shape and atoms relaxed, at 0 K", "program": "dft", "known_error": "In our tests of r²SCAN on nine mostly stiff crystals without moments, the gap's dE/d ln V was on average 1.0 eV from the measured one and its dE/dP 7 meV per GPa, though a soft crystal's error per GPa can be many times that, and those tests say nothing of a magnet's slopes."}, "notes": ["The remaining notes are on the crystal's structure and ground state.", "In our tests on oxides, the gap in r²SCAN with a U missed measured ones by 0.5 eV on average, and was about as often too wide as too narrow.", "r²SCAN+U can choose the wrong magnetic order, or give one to a crystal that really has none."], "caution": "Some of these results are doubtful; see the notes after them.", "values": {"gap_slope_with_pressure_meV_per_GPa": -2.6, "gap_slope_with_log_volume_eV": 0.21, "least_direct_gap_slope_with_log_volume_eV": -0.02, "log_moment_slope_with_log_volume": 0.13, "hydrostatic_bulk_modulus_GPa": 79.5}, "structure": {"cell": {"a": 5.427, "b": 6.635, "c": 6.921, "alpha": 83.67, "beta": 77.8, "gamma": 71.57}, "sites": [["Cr", "2i", 0.2466, 0.0814, 0.4172], ["V", "2i", 0.2508, 0.611, 0.2872], ["V", "2i", 0.3056, 0.1666, 0.8946], ["O", "2i", 0.0385, 0.6755, 0.1251], ["O", "2i", 0.1415, 0.8076, 0.4648], ["O", "2i", 0.2661, 0.3682, 0.3917], ["O", "2i", 0.2752, 0.0412, 0.1284], ["O", "2i", 0.3663, 0.0349, 0.6695], ["O", "2i", 0.4377, 0.3933, 0.8376]], "relaxed_in": "r²SCAN+U (U = 1 eV on Cr and 1 eV on V)", "starting_structure": "a calculated one from the Alexandria database"}, "ground_state": {"method": "r²SCAN+U", "program": "dft", "energy_above_hull_meV_per_atom": 58, "band_gap_eV": 1.05, "magnetic_order": "antiferromagnetic"}, "notes_on_the_results": {"notes": ["With 2% less and more volume (steps of 0.02 in ln V), and the shape and atoms relaxed, in the same magnetic order, the pressure changes by +1.66 and −1.52 GPa, which is a bulk modulus of 79.5 GPa. Each 1% of volume changes a by 0.32%, b by 0.26% and c by 0.33%, and the angles too.", "The r²SCAN+U gap changes by −4 meV when squeezed and by +4 meV when stretched, so dE/d ln V is 0.21 eV and dE/dP is −2.6 meV per GPa.", "The least direct gap changes by 0 meV when squeezed and by −1 meV when stretched, so its dE/d ln V is −0.02 eV and its dE/dP is 0.3 meV per GPa.", "The integral of the spin density's size, which is 0.48 μB per atom, changes by −0.26% when squeezed and by +0.26% when stretched, so d ln m/d ln V is 0.13.", "A slope of under 1 eV in the volume is within the method's error, so even its sign is unsure.", "The remaining notes are on the crystal's structure and ground state.", "Another structure of this formula, one built by analogy with a form of CrTa₂O₆, in space group Pc, lies 28 meV per atom below the crystal."]}, "run_times": {"this_property": ["r²SCAN+U relaxation in a fixed cell, 9 runs (36 atoms, 96 k-points, spin-polarised): from 1.9 min to 5.2 min (both of those: 7 steps) on 16 vCPUs, summing to 36 min.", "r²SCAN+U single point with band energies, 3 runs (36 atoms, 96 k-points, bands at 43 k-points, spin-polarised): 34 s to 1.7 min each on 16 vCPUs, summing to 3.5 min.", "Together these used 11 vCPU-hours."]}}